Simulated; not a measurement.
{"material": "amorphous Zn₇₉Ga₂₁ oxide", "nominal_atomic_percent": {"Ga": 9.98, "O": 52.49, "Zn": 37.53}, "how_its_cells_were_made": "The learned potential PET-MAD-S 1.6 cooled 6 melts of about 100 atoms (starting temperature 2700 to 3100 K) at 59 to 68 K/ps, with its pressure corrected to DFT's, to 45% of their starting temperature, and then to 300 K in a few ps. VASP, in r²SCAN+rVV10 without spin, then relaxed each glass's atoms and volume at 0 K. Springs kept the hot anions from pairing. So fast a quench leaves more disorder than a real glass has, and the composition may really crystallise or unmix.", "cell": "Number 4 of 6. One cell's values scatter about the glass's.", "atoms_in_the_cell": {"Ga": 10, "O": 53, "Zn": 38}, "structure": {"method": "A learned potential's quench, last relaxed in r²SCAN+rVV10 by our DFT code.", "cubic_cell_side_angstrom": 10.773, "positions_angstrom": {"Ga": [[0.17, 4.01, 2.41], [5.17, 8.51, 2.42], [6.66, 3.13, 4.91], [1.22, 6.81, 8.67], [7.98, 9.84, 1.79], [6.54, 8.21, 10.19], [4.11, 4.85, 8.36], [0.6, 6.32, 5.4], [2.59, 10.18, 3.08], [10.68, 0.93, 6.55]], "O": [[5.68, 8.95, 8.7], [1.3, 0.01, 7.24], [7.04, 0.63, 1.46], [10.73, 5.07, 3.95], [4.49, 6.45, 7.59], [10.14, 7.54, 1.9], [3.5, 4.92, 10.12], [9.41, 1.63, 0.18], [7.97, 9.21, 0.02], [4.32, 10.2, 2.37], [2.41, 7.71, 9.76], [7.01, 3.07, 6.69], [2.5, 0.49, 4.57], [7.12, 7.44, 5.94], [9.53, 1.13, 7.94], [5.49, 4.58, 4.82], [8.92, 8.9, 7.74], [4.26, 2.16, 1.23], [1.71, 4.14, 1.44], [8.68, 4.0, 9.2], [0.98, 4.96, 8.79], [6.94, 8.93, 2.95], [5.64, 1.76, 4.22], [8.36, 3.02, 4.21], [6.76, 10.46, 6.04], [2.96, 3.08, 4.16], [6.99, 1.06, 8.73], [1.51, 2.27, 9.19], [5.34, 7.74, 0.73], [3.17, 3.9, 7.12], [7.51, 5.94, 3.26], [4.21, 1.15, 7.09], [2.46, 6.04, 4.89], [4.44, 5.16, 2.0], [9.88, 0.2, 5.13], [2.88, 7.6, 1.86], [6.79, 4.0, 0.61], [7.15, 6.72, 9.28], [0.06, 2.2, 2.87], [9.68, 4.71, 1.28], [1.34, 7.28, 6.91], [5.49, 3.75, 8.95], [10.06, 7.6, 4.8], [9.5, 10.42, 2.63], [0.0, 10.13, 10.31], [3.65, 9.03, 6.75], [1.53, 8.93, 3.97], [1.78, 10.69, 1.5], [4.84, 7.62, 4.01], [3.22, 10.43, 9.73], [10.28, 7.02, 9.47], [0.34, 2.71, 6.03], [9.89, 5.54, 6.49]], "Zn": [[10.34, 9.4, 4.14], [9.62, 3.98, 5.29], [4.0, 1.59, 5.17], [10.69, 0.61, 1.36], [5.54, 1.15, 2.46], [6.84, 9.07, 4.84], [6.38, 5.11, 2.1], [9.27, 6.46, 3.29], [1.36, 3.46, 7.53], [7.99, 10.54, 7.51], [7.59, 0.85, 10.45], [6.26, 6.31, 4.66], [3.64, 4.43, 5.34], [4.93, 3.56, 0.08], [1.71, 9.4, 10.56], [2.68, 0.9, 8.3], [1.12, 7.77, 2.34], [3.34, 3.55, 2.35], [3.5, 0.56, 0.59], [8.27, 2.56, 8.0], [9.16, 1.36, 3.72], [9.78, 5.28, 8.41], [1.32, 2.11, 4.34], [3.33, 7.21, 6.21], [5.19, 10.2, 7.03], [3.75, 8.72, 8.75], [9.55, 8.91, 9.51], [8.65, 3.36, 0.39], [2.07, 9.72, 5.86], [6.25, 7.32, 7.62], [5.64, 2.2, 7.78], [9.01, 7.52, 6.48], [3.68, 6.53, 0.44], [10.7, 1.16, 9.51], [3.5, 6.35, 3.27], [6.97, 4.89, 9.58], [10.02, 6.34, 0.43], [1.75, 3.91, 10.32]]}}, "density": {"method": "The volume that VASP's r²SCAN+rVV10 gave after the learned potential's quench.", "known_error": "It was 4% from the measured density (root mean square) in 45 oxide glasses and dense films.", "g_per_cm3": 5.35}, "thermal_conductivity": {"method": "Calculated by the harmonic theory of Allen and Feldman, in r²SCAN+rVV10 without spin, by our plane-wave PAW DFT code. That relaxed the cell's atoms again at its volume, to 0.003 eV/Å, and found its force constants by perturbation theory, at 500 eV and Γ. They were interpolated to 4×4×4 wavevectors, with the long-ranged forces of the Born charges. A mode's diffusivity sums its couplings to the others by the heat flux, and we gave that sum's delta function a Gaussian's standard deviation of 0.93 meV, which is four spacings of the lower half of the modes. The modes have Bose–Einstein statistics, and the structure is frozen at every temperature. Anharmonicity, the long free paths of sound waves, any electrons' heat and a film's interfaces are left out.", "known_error": "It usually reads low, and it failed its check on films. For about 55 bulk oxide glasses at room temperature, it gave a median 0.8 of the measured value, and 0.65 to 1.1 for eight in ten. About a quarter of those were measured as diffusivities, which we multiplied by our own heat capacities. For 19 oxide and nitride films the median was 0.8 too, but that range was 0.5 to 1.6, and it predicted the changes between one laboratory's films no better than assuming none. In–Zn and In–Ga–Zn oxides read 0.45 to 0.75, and no oxide of Hf or Zr could be checked. Other temperatures are nearly unchecked, and the cold values can be much lower still, as Si₃N₄'s was at 100 K.", "at_300_k_w_per_m_k": 0.743, "along_x_y_and_z_at_300_k_w_per_m_k": [0.73, 0.706, 0.792], "by_temperature_w_per_m_k": {"100 K": 0.477, "150 K": 0.588, "200 K": 0.66, "250 K": 0.709, "300 K": 0.743, "400 K": 0.783, "500 K": 0.805, "600 K": 0.818}}, "dielectric_response": {"method": "Perturbation theory in r²SCAN+rVV10 by our DFT code, on a shifted 2×2×2 mesh, with the ions' part from the harmonic modes at Γ. One soft mode can dominate that part in a cell.", "known_error": "These weren't themselves checked against measurements. In 356 oxide cells both constants were a median 2% above those of a method in VASP, whose static constant erred by about 25% against measured oxides. That one was 1.6 to 1.8 times too high for five of nine films with much La or Zr, and only 0.4 to 0.6 of the four highest measured constants, those of Nb₂O₅, SrTa₂O₆, LaLuO₃ and a bismuth borate.", "electronic_dielectric_constant": 4.02, "static_dielectric_constant": 13.1, "mean_born_charges_e": {"Ga": 2.81, "O": -2.01, "Zn": 2.06}}, "run_times": ["r²SCAN+rVV10 relaxation, perturbation theory with a field and Allen–Feldman sums in our DFT code (101 atoms): 673 s on 16 vCPUs (AMD EPYC)."]}